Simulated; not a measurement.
{"formula": "Ta2O5", "space_group": "Cmcm", "property": "lattice thermal conductivity", "of": {"temperature_K": 600}, "method": {"name": "the phonons' Boltzmann equation with three-phonon, four-phonon and isotope scattering, and wave-like tunnelling between branches, on forces from r²SCAN", "program": "The DFT code, phono3py 4.13 and FourPhonon 1.3, with our own scripts for the force constants", "known_error": "In our test of r²SCAN near 300 K on 7 crystals with such strongly damped phonons, it was typically a factor of 1.4 from the measured value, and mostly too low."}, "notes": ["The conductivity is a mean over directions, for the perfect lattice as it is at 0 K, whether or not that survives to this temperature.", "The force constants were fitted to the forces in 100 randomly displaced supercells, with Born charges found by perturbation theory with r²SCAN.", "The strongest bonds set the cubic forces' share, which says little of a loosely held atom.", "The carriers' medians are weighted by the heat that each mode carries, and that of the free path needn't be the product of the other two. These medians follow whichever modes still carry the heat, so more scattering can raise them.", "The carriers' speed along a direction is only its part that way, and the figures that name no direction are of the mean.", "Branches are counted from the lowest at each wavevector.", "The phonons' mesh has 550 wavevectors, and a listed mode's share of the heat is that of all its equivalent wavevectors together. The modes nearest Γ also stand for the longer waves that the mesh misses, so their shares, and those of the lowest frequencies, depend on the mesh. The four-phonon rates are sampled at random, so the lifetime and share of a mode that is scattered mostly that way can be far off.", "Tunnelling between branches is in the conductivity, and is left out of the shares of the heat and of the medians.", "Wavevectors q are in the reciprocal axes of the conventional cell.", "The values leave out spin–orbit coupling.", "The remaining notes are on the crystal's structure and ground state.", "In a wide-gap oxide of Ti, V, Nb, Ta, Mo or W, the gap in r²SCAN is typically 0 to 15% below the measured edge of absorption, by our tests."], "caution": "Some of these results are doubtful; see the notes after them.", "values": {"conductivity_W_per_m_K": 3.4, "conductivity_by_axis_W_per_m_K": {"a": 5.6, "b": 2.4, "c": 2.4}, "isotopically_pure_conductivity_W_per_m_K": 3.5, "conductivity_in_100_nm_grains_W_per_m_K": 2.8, "conductivity_by_axis_within_one_100_nm_grain_W_per_m_K": {"a": 4.7, "b": 1.8, "c": 1.9}, "frequency_below_which_heat_is_carried_in_100_nm_grains_cm-1": {"50%": 66, "90%": 402}, "percent_of_heat_by_the_lowest_three_branches_in_100_nm_grains": 43, "lattice_thermal_diffusivity_mm2_per_s": 1.3, "isochoric_heat_capacity_MJ_per_m3_K": 2.69, "heat_carriers": {"median_free_path_nm": 13, "median_speed_km_per_s": 2.6, "median_lifetime_ps": 5.1, "percent_of_heat_capacity_that_carries_half_the_heat": 1.5}, "heat_carriers_along_the_best_direction": {"median_speed_km_per_s": 2.5, "median_lifetime_ps": 3.7, "percent_of_heat_capacity_that_carries_half_the_heat": 1.4}, "heat_carriers_along_the_worst_direction": {"median_speed_km_per_s": 1.9, "median_lifetime_ps": 5.6, "percent_of_heat_capacity_that_carries_half_the_heat": 0.56}, "frequency_below_which_heat_is_carried_cm-1": {"50%": 60, "90%": 350}, "percent_of_heat_by_frequency_cm-1": {"0 to 100": 71, "100 to 200": 11, "200 to 300": 6, "300 to 400": 5, "400 to 500": 2, "500 to 600": 1, "over 600": 4}, "percent_of_heat_by_branch": {"1": 14, "2": 24, "3": 13, "4": 10, "5": 12, "6": 2, "7 to 42": 25}, "modes_that_carry_the_most_heat": [{"branch": 2, "at": "q = (1/11, 0, 0)", "equivalent_wavevectors": 2, "frequency_cm-1": 22, "speed_km_per_s": 2.8, "lifetime_ps": 78, "percent_of_heat": 3.5}, {"branch": 2, "at": "q = (0, 1/5, 0)", "equivalent_wavevectors": 2, "frequency_cm-1": 18, "speed_km_per_s": 2.7, "lifetime_ps": 81, "percent_of_heat": 2.7}, {"branch": 3, "at": "q = (0, 0, 1/5)", "equivalent_wavevectors": 2, "frequency_cm-1": 29, "speed_km_per_s": 4.3, "lifetime_ps": 31, "percent_of_heat": 2.6}, {"branch": 3, "at": "q = (0, 1/5, 0)", "equivalent_wavevectors": 2, "frequency_cm-1": 29, "speed_km_per_s": 4.2, "lifetime_ps": 28, "percent_of_heat": 2.3}, {"branch": 4, "at": "q = (1/11, 1/5, 0)", "equivalent_wavevectors": 4, "frequency_cm-1": 61, "speed_km_per_s": 6.0, "lifetime_ps": 6.4, "percent_of_heat": 2.0}, {"branch": 5, "at": "q = (1/11, 1/5, 1/5)", "equivalent_wavevectors": 8, "frequency_cm-1": 64, "speed_km_per_s": 5.6, "lifetime_ps": 3.7, "percent_of_heat": 1.8}, {"branch": 4, "at": "q = (1/11, 0, 1/5)", "equivalent_wavevectors": 4, "frequency_cm-1": 56, "speed_km_per_s": 6.0, "lifetime_ps": 5.1, "percent_of_heat": 1.6}, {"branch": 2, "at": "q = (1/11, 1/5, 0)", "equivalent_wavevectors": 4, "frequency_cm-1": 27, "speed_km_per_s": 2.6, "lifetime_ps": 26, "percent_of_heat": 1.6}], "heat_capacity_weighted_anharmonic_linewidth_percent_of_frequency": 5.9, "cubic_forces_at_classical_thermal_displacements_percent_of_harmonic": 20, "four_phonon_percent_of_heat_carrying_phonons_scattering": 22, "tunnelling_percent_of_conductivity": 15}, "structure": {"cell": {"a": 3.805, "b": 10.021, "c": 10.308}, "sites": [["Ta", "8f", 0, 0.1319, 0.0731], ["O", "4c", 0, 0.1904, 0.25], ["O", "8f", 0, 0.0465, 0.6108], ["O", "8f", 0, 0.3206, 0.5438]], "relaxed_in": "r²SCAN", "starting_structure": "a calculated one from the Alexandria database"}, "ground_state": {"method": "r²SCAN", "program": "dft", "energy_above_hull_meV_per_atom": 79, "magnetic_order": "none"}, "notes_on_the_results": {"notes": ["The conductivity would be 32% higher without four-phonon scattering, and 2% lower in the relaxation-time approximation.", "Our own correction for the longest sound waves, which phono3py's mesh samples poorly, gives 10% of the conductivity.", "The grains' walls are taken to scatter every phonon. The conductivity in grains includes 0.50 W/(m K) of tunnelling, which was calculated again with the walls' scattering added to the modes' widths. The values by axis within one grain include tunnelling.", "Tunnelling isn't calculated again for the mean values without four-phonon scattering and with one isotope of each element, but is held at 0.50 W/(m K).", "By the fitted force constants, the lowest optical mode at Γ is 40 cm⁻¹, moving the atoms mostly along b, with 86% of its kinetic energy on Ta and 14% on O; and the lowest mode of the waves that double the cell, at q = (0, 0, 1/2), is 26 cm⁻¹, moving the atoms mostly along a, with 82% of its kinetic energy on Ta and 18% on O. Under 40 cm⁻¹ the fit can be off by tens of cm⁻¹, and can hide a weak instability. A mode can be low because its atoms are heavy, so these shares needn't show which atom is held most loosely.", "At 600 K its phonons are strongly damped. Heat then also shifts their frequencies, which is left out, and can change the value by a third or more.", "A separate calculation of its harmonic spectrum, by frozen waves, found no imaginary mode at its own wavevectors.", "The remaining notes are on the crystal's structure and ground state.", "The crystal lies 79 meV per atom above another structure of this formula, one built by analogy with a form of Nb₂O₅, in space group C2/c.", "Another structure of this formula, one from the Materials Project in space group C2/m, lies 65 meV per atom below the crystal."]}, "run_times": {"this_property": ["Drawing of randomly displaced supercells: 2 s on 4 vCPUs (Intel Xeon).", "r²SCAN single point, 92 runs: from 6 s (56 atoms, 8 k-points) to 16 s (70 atoms, 8 k-points) on 16 vCPUs, summing to 16 min.", "r²SCAN single point, 12 runs: from 16 s (42 atoms, 8 k-points) to 22 s (56 atoms, 6 k-points) on 4 vCPUs (AMD EPYC), summing to 3.8 min.", "r²SCAN DFPT permittivity and Born charges with their ground state (14 atoms, 48 k-points, further k-points of its own for the field's response): 16 s on 16 vCPUs (AMD EPYC).", "phono3py and FourPhonon, phonon Boltzmann transport with three-phonon scattering and randomly sampled four-phonon processes, after a fit of force constants to given forces (14 atoms, 550 three-phonon q-points): 3.2 min on 16 vCPUs (AMD EPYC).", "Together these used 5.5 vCPU-hours."]}}